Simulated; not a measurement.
{"formula": "Ca2MnGaS5", "space_group": "Cmc2_1", "property": "effective masses", "method": {"name": "r²SCAN without spin–orbit coupling or phonons, as the bare bands' conductivity masses, averaged over each edge's carriers at 300 K", "program": "The DFT code and BoltzTraP2 26.3.1", "known_error": "We have no test on magnets, whose masses depend strongly on the functional."}, "notes": ["A carrier's mass is the harmonic mean over directions.", "The distance to the next band is the least at one k-point, among the states within 0.1 eV of the edge.", "Spin–orbit coupling splits a degenerate valence top, and can make the holes' density-of-states mass lighter.", "The moments are held in their order, which a real crystal may have lost at 300 K. Another order, even of nearly the same energy, can halve or double a heavy mass.", "Values are capped at 50 mₑ. A heavier mass is only rough, and the interpolation's noise can make it far too light.", "The remaining notes are on the crystal's structure and ground state.", "r²SCAN can choose the wrong magnetic order, or give one to a crystal that really has none."], "caution": "Some of these results are doubtful; see the notes after them.", "structure": {"cell": {"a": 3.682, "b": 17.258, "c": 11.84}, "sites": [["Ca", "4a", 0, 0.1012, 0], ["Ca", "4a", 0, 0.1214, 0.3445], ["Mn", "4a", 0, 0.2275, 0.6116], ["Ga", "4a", 0, 0.4301, 0.2042], ["S", "4a", 0, 0.054, 0.5923], ["S", "4a", 0, 0.2713, 0.977], ["S", "4a", 0, 0.2986, 0.2399], ["S", "4a", 0, 0.365, 0.6639], ["S", "4a", 0, 0.4891, 0.3711]], "relaxed_in": "r²SCAN", "starting_structure": "a calculated one from the Alexandria database"}, "values": {"electron_mass_mₑ": 1.0, "electron_masses_by_direction_mₑ": {"along a": 0.47, "along c": 1.4, "along b": "over 50"}, "electron_density_of_states_mass_mₑ": 2.2, "effective_density_of_conduction_states_at_300_K_per_cm3": 8.2e+19, "distance_to_the_next_conduction_band_of_its_spin_eV": 0.28, "hole_mass_mₑ": 1.6, "hole_masses_by_direction_mₑ": {"along b": 0.77, "along a": 1.9, "along c": 43}, "hole_density_of_states_mass_mₑ": 3.8, "effective_density_of_valence_states_at_300_K_per_cm3": 1.8e+20, "distance_to_the_next_valence_band_of_its_spin_eV": 0.0}, "ground_state": {"method": "r²SCAN", "program": "dft", "energy_above_hull_meV_per_atom": 70, "magnetic_order": "antiferromagnetic"}, "notes_on_the_results": {"notes": ["Electrons: 0.47 mₑ along a, 1.40 along c and 180 along b, with a harmonic mean of 1.05. Their density-of-states mass, with all bands and valleys, is 2.20 mₑ. At the edge's own wavevector, the next band of its spin lies 0.57 eV higher. Among the states within 0.1 eV of the edge, that vertical distance falls to about 0.28 eV.", "Two bands of one spin meet at the valence top, to within 5 meV.", "The gap of these bands, 0.19 eV, is well under HSE06's, 0.69, but HSE06 can overstate the gaps of such compounds, so either may be the nearer.", "The real crystal may be a metal, without these band edges.", "The magnetic cell is twice as large as the crystal's primitive cell. That folds the bands, so the next band can be the same one, brought from another wavevector.", "The remaining notes are on the crystal's structure and ground state.", "Calculated moments can open a gap as narrow as this crystal's in one that is really a metal, as r²SCAN's do in TaSe₂, though a real gap may also be wider."]}, "run_times": {"this_property": ["r²SCAN single point with band energies, 7 runs (36 atoms, 120 k-points, spin-polarised): from 74 s (bands at 1 k-point) to 8.4 min (bands at 256 k-points) on 16 vCPUs (AMD EPYC), summing to 42 min.", "BoltzTraP2, band interpolation and Boltzmann transport (36 atoms, 10 bands, 586 irreducible k-points): 18 s on 4 vCPUs (AMD EPYC).", "Together these used 11 vCPU-hours."]}}